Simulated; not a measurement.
{"formula": "Fe2Ge3", "space_group": "R-3c", "property": "relaxed structure and formation energy", "method": {"name": "r²SCAN", "program": "dft", "known_error": "On magnetic metals in our tests, it missed measured formation enthalpies by 0.08 eV per atom and volumes by 2% on average. Its competing phases and elements may have used any of our builds. Put on one zero, their energies agreed within 0.13 meV per atom in nine of ten, but about one magnetic run in fifty ended in another state."}, "notes": ["A learned potential took the relaxation's first steps, and DFT finished it. No distortion of lower symmetry was looked for, except any that an order of spins or orbitals brings, so the crystal may be unstable against one.", "The hull is built from a list of measured and predicted phases of these elements, in the same method. Most of those were relaxed by a learned potential and then loosely by DFT, which in a few left the potential's cell as it was.", "In our tests the cohesive energies of 22 transition metals missed by 0.4 eV per atom on average, and a compound carries its elements' errors in proportion.", "The states at the Fermi level are averaged over about 0.1 eV.", "The formation energy is relative to ferromagnetic bcc Fe and diamond Ge.", "r²SCAN puts the magnetic metals Cr, Fe and Co too low in energy beside many of their compounds, so one that has been made can seem unstable, most of all where that element is among its competing phases. In our tests, the formation energies of CoSb, Co₂P, Zr₂Co, HfCo₂, FeGe, FeSi and Cr₃Si lay about 0.1 to 0.2 eV per atom above measured ones, but those of Pt's alloys with Cr or Fe (CrPt₃, FePt, FePt₃ and Fe₃Pt) lay about as far below.", "r²SCAN can give a metal moments that are too large, or that the real one lacks, and can choose the wrong order."], "values": {"formation_energy_eV_per_atom": 0.202, "energy_above_hull_meV_per_atom": 243, "cohesive_energy_eV_per_atom": 3.99, "band_gap_eV": 0.0, "states_at_fermi_level_per_eV_per_atom": 0.7, "unenhanced_sommerfeld_coefficient_mJ_per_K2_per_mol_of_atoms": 1.65, "density_g_per_cm3": 7.04, "volume_Å3_per_atom": 15.55, "magnetic_order": "antiferromagnetic", "kind_of_order_is_decided_in_this_method": true, "net_moment_μB_per_formula_unit": 0.0, "dimensions_of_bonding": 3, "is_polar": false, "nearest_neighbours_Å": {"Fe–Ge": 2.35}, "neighbours": {"Fe": "6 Ge (3 at 2.35 and 3 at 2.42 Å) and 1 Fe at 2.90 Å", "Ge": "4 Fe (2 at 2.35 and 2 at 2.42 Å)"}, "shortest_distances_of_other_pairs_Å": {"Ge–Ge": 3.06}, "lowest_mixture_of_other_formulas": [{"formula": "Fe3Ge", "space_group": "Pm-3m", "share_of_atoms": 0.533, "formation_energy_eV_per_atom": -0.075, "structure_is_from": "the Materials Project"}, {"formula": "Ge", "share_of_atoms": 0.467}], "energy_above_that_mixture_meV_per_atom": 243}, "structure": {"cell": {"a": 5.466, "c": 18.036}, "sites": [["Fe", "12c", 0, 0, 0.1696], ["Ge", "18e", 0.3549, 0, 0.25]], "relaxed_in": "r²SCAN", "before_relaxation": {"source": "a calculated one from the Open Quantum Materials Database", "space_group": "R-3c", "cell": {"a": 5.399, "c": 17.89}, "sites": [["Fe", "12c", 0, 0, 0.169], ["Ge", "18e", 0.3559, 0, 0.25]]}}, "notes_on_the_results": {"notes": ["Another structure of this formula, one built by analogy with a form of Ru₂Ge₃, in space group Pcca, lies 99 meV per atom below the crystal. That structure has a formation energy of 0.103 eV per atom and 14.0 Å³ per atom, and is listed with 20 atoms in its primitive cell. On its own mesh of k-points, that structure's gap is 0.5 eV in r²SCAN (a full calculation may find another magnetic order, and a gap that differs by about 1 eV)."]}, "run_times": {"relaxation_and_ground_state": ["The learned potential PET-OMat, first guess at the structure, which DFT may not use (10 atoms): 9 s on 4 vCPUs (AMD EPYC).", "r²SCAN single point, 2 runs (10 atoms, spin-polarised): 16 s (108 k-points) and 7.0 min (196 k-points, light settings) on 4 vCPUs (Intel Xeon).", "r²SCAN relaxation, 7 runs (10 atoms, 245 k-points, spin-polarised): from 21 s (2 steps) to 64 s (7 steps) on 4 vCPUs, summing to 4.5 min.", "r²SCAN single point, 27 runs: from 3 s (10 atoms, 196 k-points, light settings) to 93 s (10 atoms, 675 k-points, spin-polarised) on 4 vCPUs, summing to 13 min.", "r²SCAN single point (20 atoms, 160 k-points, spin-polarised, light settings): 3 s on one H100 GPU.", "r²SCAN single point with band energies (10 atoms, 675 k-points, bands at 165 k-points, spin-polarised): 73 s on 4 vCPUs (Intel Xeon 6975P-C).", "Together these used 1.8 vCPU-hours and 3 s of an H100."]}}